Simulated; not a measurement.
{"formula": "Nb5Si2Sb", "space_group": "I4/mcm", "property": "optical response and colour of a metal", "method": {"name": "r²SCAN", "program": "dft", "known_error": "In our tests on 21 metals, its reflectance near 633 nm missed the measured one by 4 percentage points in the median, but by 19 to 28 in copper, TiN and AuAl₂, and in an earlier test by 38 in VN."}, "notes": ["The spectrum is that of independent particles, without local fields or spin–orbit coupling. The free electrons' damping isn't calculated, but taken as 0.1 eV. The transitions between bands are smeared by 0.1 eV, and their lifetimes, which would smooth peaks and dips, are left out.", "A reflectance is a flat surface's at normal incidence, and the colour is that of its mirror reflection in daylight. They and ε are means over polarisations. The film is free-standing and has that mean ε, and the sunlight is AM1.5G. The sphere is far smaller than the wavelength, and a value for a range is a mean over photon energy.", "The lowest plasmon is taken as the first energy at which ε₁ rises through zero with an ε₂ under 2, or under 5 if that zero is sharp. The strongest peak of energy loss can lie far higher. Over 8 eV ε₁ often grazes zero, so the plasmon can be many eV wide, and another zero could have counted. Its energy hasn't been tested against measurement."], "values": {"unscreened_plasma_energy_of_free_electrons_eV": 4.12, "least_unscreened_plasma_energy_over_polarisations_eV": 3.98, "polarisation_of_plasmon_and_onset": "none, as they are those of the mean ε", "lowest_plasmon_eV": 19.75, "interband_onset_eV": null, "reflectance_percent": {"450 nm": 47, "550 nm": 51, "633 nm": 51, "650 nm": 51}, "permittivity_at_633_nm": {"ε1": 1.3, "ε2": 18}, "interband_ε2": {"0.5 eV": 94, "0.75 eV": 51, "1 eV": 30, "1.25 eV": 26, "1.5 eV": 21, "2 eV": 18, "3 eV": 13, "5 eV": 12}, "colour_CIELAB": {"L*": 76, "a*": 0, "b*": 4, "C*": 4}, "sunlight_absorbed_by_an_opaque_piece_percent": 42, "daylight_through_a_10_nm_film_percent": 26, "width_of_hyperbolic_range_eV": 0.0, "absorption_of_a_small_sphere_in_water_um2_per_um3": {"400 to 700 nm": 16, "700 to 1350 nm": 5.9}, "mean_interband_ε2_from_800_to_2500_nm": 39}, "structure": {"cell": {"a": 6.731, "c": 12.103}, "sites": [["Nb", "4c", 0, 0, 0], ["Nb", "16l", 0.1625, 0.6625, 0.1423], ["Si", "8h", 0.3696, 0.8696, 0], ["Sb", "4a", 0, 0, 0.25]], "relaxed_in": "r²SCAN", "starting_structure": "a calculated one from the Alexandria database"}, "ground_state": {"method": "r²SCAN", "program": "dft", "energy_above_hull_meV_per_atom": 16, "magnetic_order": "none"}, "notes_on_the_results": {"notes": ["The free electrons' plasma energy is 4.12 eV (4.0 across c and 4.4 along c). The mean ε₁ first rises through zero at 1.85 eV, but with an ε₂ of 18 that is too damped to count as a plasmon. The lowest zero that is sharp, or has little loss, is the plasmon at 19.75 eV.", "The mean ε₂ of the transitions between bands is already over 1 at 0.3 eV, the lowest energy that is looked at, so no onset is given. A clear window, in which it stays under 1 just above the plasmon, is looked for only where the plasmon lies under 5 eV.", "The absorption of a small sphere of it in water has no strong, clear peak between 0.5 and 5 eV, but rises to 42 μm² per μm³ by 5 eV. The sphere's plasmon needs ε₁ near −3.5 and a small ε₂.", "From 2.05 eV to 2.45 eV, ε₁ is negative for one polarisation and positive for another, and that is the widest of several such stretches. But to count as hyperbolic it has to be larger in size than ε₂ in both, and no such range is 0.05 eV wide. Within that stretch it comes nearest at 2.36 eV, where ε is 1.2 + 16i across c and −1.2 + 14i along c."]}, "run_times": {"this_property": ["r²SCAN single point with independent-particle optics (16 atoms, 245 k-points, 223 bands, k·p interpolation between the k-points): 2.1 min on 4 vCPUs (AMD EPYC)."]}}